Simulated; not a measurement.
{"formula": "SrPu2O8", "space_group": "C2/m", "property": "band gap", "method": {"name": "HSE06, without phonons or spin–orbit coupling", "program": "dft", "known_error": "We have no test on such magnets, and in our tests on four magnetic dioxides of actinides HSE06 missed the measured gap by 0.3 eV on average."}, "notes": ["Spin–orbit coupling, which is left out, splits a partly filled f shell, and may change this gap markedly.", "The remaining notes are on the crystal's structure and ground state.", "A partly filled 5f shell has several states in r²SCAN, and a calculation can end in one that is up to 0.1 eV per atom above the lowest, with another gap and another ranking of the magnetic orders.", "r²SCAN puts the filled 5f levels of plutonium too high and the empty ones too low, so the real gap may be much wider than r²SCAN's, as it was by 1.5 to 2 eV in our tests of three dioxides.", "r²SCAN can choose the wrong magnetic order, or give one to a crystal that really has none."], "caution": "The crystal's structure or ground state is in some doubt; see the notes after the results.", "structure": {"cell": {"a": 10.104, "b": 6.799, "c": 5.593, "beta": 102.24}, "sites": [["Sr", "2a", 0, 0, 0], ["Pu", "4i", 0.2765, 0, 0.5288], ["O", "4i", 0.181, 0, 0.7631], ["O", "4i", 0.3753, 0, 0.3035], ["O", "8j", 0.1457, 0.2103, 0.3318]], "relaxed_in": "r²SCAN", "starting_structure": "a calculated one from the Alexandria database"}, "values": {"band_gap_eV": 2.73, "gap_type": "direct", "valence_top_at": "Γ", "conduction_bottom_at": "Γ", "least_direct_gap_eV": 2.73, "band_gap_with_spin_orbit_eV": null}, "ground_state": {"method": "r²SCAN", "program": "dft", "energy_above_hull_meV_per_atom": 157, "band_gap_eV": 1.19, "band_gap_with_spin_orbit_eV": 0.85, "magnetic_order": "antiferromagnetic"}, "notes_on_the_results": {"notes": ["HSE06 with spin–orbit coupling isn't set up here for magnets. The change that the coupling makes in r²SCAN would leave a gap of 2.39 eV, but what it does to this partly filled shell there needn't hold in HSE06.", "The remaining notes are on the crystal's structure and ground state.", "The ground state's moments on plutonium are the spins alone, without the orbital moments that spin–orbit coupling brings. The real moments on plutonium, and their order, may be quite different, or they may vanish."]}, "run_times": {"this_property": ["HSE06 single point with band energies, 2 runs (11 atoms, 45 k-points, bands at 7 k-points, spin-polarised): 2.7 to 5.0 min each on 16 vCPUs (Intel Xeon).", "PBEsol+U single point, 2 runs (11 atoms, 18 k-points, spin-polarised): 14 to 26 s each on 4 vCPUs (Intel Xeon).", "PBEsol+U search for the lowest filling of the orbitals (11 atoms, 18 k-points, spin-polarised, light settings): 81 s on 4 vCPUs (Intel Xeon).", "Together these used 2.2 vCPU-hours."]}}